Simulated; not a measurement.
{"formula": "Hf3Ni3As4", "space_group": "I-43d", "property": "band gap", "method": {"name": "HSE06, without phonons or spin–orbit coupling, but for the values that name the coupling", "program": "dft", "known_error": "In our tests on eight compounds of Cr, Fe, Co or Ni without moments, HSE06's gap was always wider than the measured one, by 0.5 to 2.3 eV, about as much as it lay above plain r²SCAN's."}, "notes": ["HSE06's band edges were sought on its k-mesh, at points where the ground state's bands lie at or near their edges, and where its own levels pointed to a narrower gap. So a place that symmetry doesn't fix is usually taken from those bands, and is only rough.", "The change that spin–orbit coupling makes to the gap is from HSE06 made self-consistent with it.", "Coordinates of k are in the reciprocal axes of the conventional cell."], "structure": {"cell": {"a": 8.585}, "sites": [["Hf", "12a", 0.375, 0, 0.25], ["Ni", "12b", 0.875, 0, 0.25], ["As", "16c", 0.0802, 0.0802, 0.0802]], "relaxed_in": "r²SCAN", "starting_structure": "a calculated one from the Alexandria database"}, "values": {"band_gap_eV": 1.24, "gap_type": "indirect", "valence_top_at": "near k = (0.25, 0.25, 0)", "conduction_bottom_at": "Γ", "least_direct_gap_eV": 1.37, "least_direct_gap_at": "near k = (0.21, 0.02, 0)", "band_gap_with_spin_orbit_eV": 1.19, "least_direct_gap_with_spin_orbit_eV": 1.33}, "ground_state": {"method": "r²SCAN", "program": "dft", "energy_above_hull_meV_per_atom": 0, "band_gap_eV": 1.02, "band_gap_with_spin_orbit_eV": 0.99, "magnetic_order": "none"}, "notes_on_the_results": {"notes": ["At their nearest, the two edges' k-points lie 0.26 Å⁻¹ apart."]}, "run_times": {"this_property": ["HSE06 single point with band energies (20 atoms, 4×4×4 k-mesh, bands at 2 k-points): 66 s on 32 vCPUs (AMD EPYC).", "HSE06 single point with band energies (20 atoms, 3×3×3 k-mesh, bands at 3 k-points): 46 s on 16 vCPUs (AMD EPYC).", "HSE06+SOC single point with band energies (20 atoms, 3×3×3 k-mesh, bands at 3 k-points): 5.9 min on 32 vCPUs (AMD EPYC).", "Together these used 4.0 vCPU-hours."]}}